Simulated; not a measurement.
{"formula": "Sr8Bi2Sb3", "space_group": "Cmmm", "property": "magnetic ground state among collinear orders", "method": {"name": "r²SCAN+rVV10", "program": "dft", "known_error": "On metals with no moment on V to Ni or in an f shell in our tests, it told rightly whether a magnet has a net moment or is an antiferromagnet in 4 of 7, gave moments to 7 of 18 that have no magnetic order, and made weak magnets' moments several times too large. Its competing phases and elements may have used any of our builds. Put on one zero, their energies agreed within 0.13 meV per atom in nine of ten, but about one magnetic run in fifty ended in another state."}, "notes": ["The values with spin–orbit coupling rest on a further run, with no atom moved and the spins started along c. All the others leave it out.", "The polarisation is averaged over about 0.1 eV.", "This is the lowest state found from two collinear starts."], "caution": "Some of these results are doubtful; see the notes after them.", "structure": {"cell": {"a": 11.403, "b": 16.057, "c": 5.613}, "sites": [["Sr", "4i", 0, 0.1256, 0], ["Sr", "4i", 0, 0.3855, 0], ["Sr", "8q", 0.2377, 0.3795, 0.5], ["Bi", "4j", 0, 0.238, 0.5], ["Sb", "2c", 0.5, 0, 0.5], ["Sb", "4g", 0.2268, 0, 0]], "relaxed_in": "r²SCAN+rVV10", "starting_structure": "a calculated one from the Alexandria database"}, "values": {"magnetic_order": "ferromagnetic", "kind_of_order_is_decided_in_this_method": false, "net_moment_μB_per_formula_unit": 0.52, "magnetisation_T": 0.012, "spin_polarisation_at_fermi_level_percent": 23, "with_spin_orbit": {"net_spin_moment_μB_per_formula_unit": 0.66}, "without_it_on_the_same_k_points": {"net_spin_moment_μB_per_formula_unit": 0.65}}, "ground_state": {"method": "r²SCAN+rVV10", "program": "dft", "energy_above_hull_meV_per_atom": 107}, "notes_on_the_results": {"notes": ["The magnetic order is undecided, since no order with opposed spins was tried. The values are for parallel spins. The moment lies between the atoms. DFT often gives a metal weak moments that the real one lacks, so this one's may not be real."]}}